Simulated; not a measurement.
{"formula": "Mg3Pd4Cu", "space_group": "R-3m", "property": "plasma frequency and Fermi velocity", "method": {"name": "r²SCAN", "program": "The DFT code and BoltzTraP2 26.3.1", "known_error": "In our tests on 28 metals, its plasma frequencies missed the measured ones by 13% in the median and were mostly too high, most of all in the magnets Fe and FeSn, at 1.7 and 2.6 times the measured."}, "notes": ["BoltzTraP2 interpolated the bands from 512 irreducible k-points. The sums over the Fermi surface are at 300 K, without spin–orbit coupling. The plasma frequency is Drude's, unscreened. All electrons are taken to have one mean free path λ, which isn't calculated. Correlations that make electrons heavier are left out."], "values": {"plasma_frequency_eV": 5.75, "rms_fermi_velocity_1e5_m_per_s": 6.68, "resistivity_times_mean_free_path_1e-16_ohm_m2": 11.4, "lowest_plasma_frequency_eV": 5.74, "highest_plasma_frequency_eV": 5.76, "resistivity_times_mean_free_path_along_best_axis_1e-16_ohm_m2": 11.3, "resistivity_times_mean_free_path_along_worst_axis_1e-16_ohm_m2": 11.4}, "structure": {"cell": {"a": 4.381, "c": 21.501}, "sites": [["Mg", "3a", 0, 0, 0], ["Mg", "6c", 0, 0, 0.2475], ["Pd", "6c", 0, 0, 0.1257], ["Pd", "6c", 0, 0, 0.3763], ["Cu", "3b", 0, 0, 0.5]], "relaxed_in": "r²SCAN", "starting_structure": "a calculated one from the Alexandria database"}, "ground_state": {"method": "r²SCAN", "program": "dft", "energy_above_hull_meV_per_atom": 5, "magnetic_order": "none"}, "notes_on_the_results": {"notes": ["The plasma frequency is 5.76 eV in the ab plane and 5.74 along c, with a root mean square of 5.75. On their own k-mesh, these sums have 0.42 states per eV and atom at the Fermi level.", "The resistivity times λ is 11.3 × 10⁻¹⁶ Ω m² in the ab plane and 11.4 along c, with a harmonic mean of 11.4."]}, "run_times": {"this_property": ["r²SCAN single point with band energies, 2 runs (8 atoms, 392 k-points): 14 s (bands at 88 k-points) and 25 s (bands at 169 k-points) on 4 vCPUs (AMD EPYC).", "r²SCAN single point with band energies, 3 runs (8 atoms, 392 k-points): from 9 s to 14 s (both of those: bands at 320 k-points) on 16 vCPUs (AMD EPYC), summing to 37 s.", "BoltzTraP2, band interpolation and Boltzmann transport, 3 runs (8 atoms, 5 bands): from 11 s (512 irreducible k-points) to 13 s (88 irreducible k-points) on 4 vCPUs (AMD EPYC), summing to 36 s.", "Together these used 15 vCPU-minutes."]}}